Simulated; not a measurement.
{"formula": "K2MnI2Br2", "space_group": "C2/m", "property": "effective masses", "method": {"name": "r²SCAN+U+rVV10 without spin–orbit coupling or phonons, as the bare bands' conductivity masses, averaged over each edge's carriers at 300 K", "program": "The DFT code and BoltzTraP2 26.3.1", "known_error": "We have no test on magnets, whose masses depend strongly on the functional and the U."}, "notes": ["A carrier's mass is the harmonic mean over directions.", "The distance to the next band is the least at one k-point, among the states within 0.1 eV of the edge.", "Spin–orbit coupling on its heavy atoms can change the masses markedly.", "The moments are held in their order, which a real crystal may have lost at 300 K. Another order, even of nearly the same energy, can halve or double a heavy mass.", "Values are capped at 50 mₑ. A heavier mass is only rough, and the interpolation's noise can make it far too light.", "These masses can depend strongly on the U, and with the same U two codes differed by a quarter in one of our tests. Real carriers in such a crystal may hop as small polarons, which are left out.", "The remaining notes are on the crystal's structure and ground state.", "In our tests on five chlorides and bromides, the gap in r²SCAN with a U was up to 1.5 eV too narrow.", "With spin–orbit coupling a gap in r²SCAN+U+rVV10 is usually too narrow, so it needn't be nearer the real one than the gap without.", "r²SCAN+U+rVV10 can choose the wrong magnetic order, or give one to a crystal that really has none."], "values": {"electron_mass_mₑ": 1.7, "electron_masses_by_direction_mₑ": {"along b": 0.62, "at 14° from the normal to the bc plane": 12, "at 14° from c": 13}, "electron_density_of_states_mass_mₑ": 2.4, "effective_density_of_conduction_states_at_300_K_per_cm3": 9.5e+19, "distance_to_the_next_conduction_band_of_its_spin_eV": 0.23, "hole_mass_mₑ": 1.2, "hole_masses_by_direction_mₑ": {"along c": 0.6, "along b": 1.1, "normal to the bc plane": "over 50"}, "hole_density_of_states_mass_mₑ": 2.8, "effective_density_of_valence_states_at_300_K_per_cm3": 1.2e+20, "distance_to_the_next_valence_band_of_its_spin_eV": 0.14}, "structure": {"cell": {"a": 16.08, "b": 4.369, "c": 8.055, "beta": 119.77}, "sites": [["K", "4i", 0.153, 0, 0.6133], ["Mn", "2a", 0, 0, 0], ["I", "4i", 0.4747, 0, 0.2286], ["Br", "4i", 0.1823, 0, 0.2353]], "relaxed_in": "r²SCAN+U+rVV10 (U = 1.7 eV on Mn)", "starting_structure": "a calculated one from the Alexandria database"}, "ground_state": {"method": "r²SCAN+U+rVV10", "program": "dft", "energy_above_hull_meV_per_atom": 52, "magnetic_order": "antiferromagnetic"}, "notes_on_the_results": {"notes": ["Holes: 0.60 mₑ along c, 1.13 along b and 130 normal to the bc plane, with a harmonic mean of 1.18. Their density-of-states mass, with all bands and valleys, is 2.77 mₑ. At the edge's own wavevector, the next band of its spin lies 0.30 eV lower. Among the states within 0.1 eV of the edge, that vertical distance falls to about 0.14 eV.", "The magnetic cell is twice as large as the crystal's primitive cell. That folds the bands, so the next band can be the same one, brought from another wavevector."]}, "run_times": {"this_property": ["r²SCAN+U+rVV10 single point with band energies, 5 runs (14 atoms, 96 k-points, spin-polarised): from 52 s (bands at 63 k-points) to 1.9 min (bands at 320 k-points) on 16 vCPUs (Intel Xeon), summing to 7.1 min.", "BoltzTraP2, band interpolation and Boltzmann transport (14 atoms, 14 bands, 589 irreducible k-points): 12 s on 4 vCPUs (AMD EPYC).", "Together these used 1.9 vCPU-hours."]}}